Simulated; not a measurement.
{"formula": "YCu4Sn", "space_group": "F-43m", "property": "relaxed structure and formation energy", "method": {"name": "r²SCAN", "program": "dft", "known_error": "On alloys and other crystals with few anions or none in our tests, it missed measured formation enthalpies by 0.05 eV per atom and volumes by 1.5% on average. Its competing phases and elements may have used any of our builds. Put on one zero, their energies agreed within 0.13 meV per atom in nine of ten, but about one magnetic run in fifty ended in another state."}, "notes": ["A learned potential took the relaxation's first steps, and DFT finished it. No distortion of lower symmetry was looked for, except any that an order of spins or orbitals brings, so the crystal may be unstable against one.", "The values with spin–orbit coupling rest on a further run, with no atom moved. All the others leave it out.", "The hull is built from a list of measured and predicted phases of these elements, in the same method. Most of those were relaxed by a learned potential and then loosely by DFT, which in a few left the potential's cell as it was.", "In our tests the cohesive energies of 22 transition metals missed by 0.4 eV per atom on average, and a compound carries its elements' errors in proportion.", "The states at the Fermi level are averaged over about 0.1 eV.", "The formation energy is relative to hcp Y (ferromagnetic in r²SCAN, unlike the real metal; the moments lower that metal by about 40 meV per Y atom), fcc Cu and grey Sn.", "Our list of phases has no other structure of this formula, so none was compared.", "r²SCAN puts grey tin, the reference for Sn, about 0.1 eV per atom too far below white tin, the metal (against the real difference in Mehl et al., arXiv:2010.07168). So a metal's formation energy can be about 0.1 eV too high for each Sn atom, as our fit to measured intermetallics also finds, with a wide scatter. That changes its energy above the hull only where elemental Sn is a competing phase."], "caution": "Some of these results are doubtful; see the notes after them.", "values": {"formation_energy_eV_per_atom": -0.198, "energy_above_hull_meV_per_atom": 142, "cohesive_energy_eV_per_atom": 4.02, "band_gap_eV": 0.0, "states_at_fermi_level_per_eV_per_atom": 0.58, "unenhanced_sommerfeld_coefficient_mJ_per_K2_per_mol_of_atoms": 1.36, "density_g_per_cm3": 8.15, "volume_Å3_per_atom": 15.69, "magnetic_order": "none", "formation_energy_with_spin_orbit_eV_per_atom": -0.198, "band_gap_with_spin_orbit_eV": 0.0, "states_at_fermi_level_with_spin_orbit_per_eV_per_atom": 0.58, "dimensions_of_bonding": 3, "is_polar": false, "nearest_neighbours_Å": {"Cu–Cu": 2.55, "Cu–Sn": 2.99, "Y–Cu": 2.99}, "neighbours": {"Y": "12 Cu at 2.99 Å and 4 Sn at 3.13 Å", "Cu": "6 Cu at 2.55 Å, 3 Y at 2.99 Å and 3 Sn at 2.99 Å [icosahedron]", "Sn": "12 Cu at 2.99 Å and 4 Y at 3.13 Å"}, "lowest_mixture_of_other_formulas": [{"formula": "YCuSn", "space_group": "F-43m", "share_of_atoms": 0.5, "formation_energy_eV_per_atom": -0.681, "structure_is_from": "our own calculations"}, {"formula": "Cu", "share_of_atoms": 0.5}], "energy_above_that_mixture_meV_per_atom": 142}, "structure": {"cell": {"a": 7.221}, "sites": [["Y", "4a", 0, 0, 0], ["Cu", "16e", 0.625, 0.625, 0.625], ["Sn", "4c", 0.25, 0.25, 0.25]], "relaxed_in": "r²SCAN", "before_relaxation": {"source": "a calculated one from the Alexandria database", "space_group": "F-43m", "cell": {"a": 7.294}, "sites": [["Y", "4a", 0, 0, 0], ["Cu", "16e", 0.6252, 0.6252, 0.6252], ["Sn", "4c", 0.25, 0.25, 0.25]]}}, "notes_on_the_results": {"notes": ["In a separate calculation of its elastic constants at 0 K, a strain lowered the structure's energy, so it came out mechanically unstable. These values are for it undistorted.", "No lower state came from starting with parallel or opposed spins."]}, "run_times": {"relaxation_and_ground_state": ["The learned potential PET-MAD, first guess at the structure, which DFT may not use (6 atoms): 10 s on 4 vCPUs (AMD EPYC).", "r²SCAN single point, 10 runs: from 5 s (6 atoms, 432 k-points, light settings) to 34 s (12 atoms, 216 k-points, spin-polarised, light settings) on 4 vCPUs (AMD EPYC), summing to 2.0 min.", "r²SCAN relaxation (6 atoms, 432 k-points, 5 steps): 12 s on 4 vCPUs (AMD EPYC).", "r²SCAN single point with band energies (6 atoms, 8×8×8 k-mesh, bands at 96 k-points): 14 s on 4 vCPUs (AMD EPYC).", "r²SCAN single point with density of states (6 atoms, 6×6×6 k-mesh, 12×12×12 k-mesh for the density of states): 10 s on 4 vCPUs (AMD EPYC).", "r²SCAN+SOC single point with density of states (6 atoms, 6×6×6 k-mesh, 12×12×12 k-mesh for the density of states): 13 s on 16 vCPUs (AMD EPYC).", "Together these used 15 vCPU-minutes."]}}